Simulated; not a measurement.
{"defect": "a vacancy of O", "passivant": "2 N in place of 2 O beside it", "place": "0.7 Å into the amorphous Al₂O₃ from interface 1, orthorhombic Hf₀.₅Zr₀.₅O₂(100) under amorphous Al₂O₃", "stack": "orthorhombic Hf₀.₅Zr₀.₅O₂(100) on amorphous Al₂O₃", "series": ["the passivants of one O vacancy (at O253, a vacancy of O) in a stack of orthorhombic Hf₀.₅Zr₀.₅O₂(100) on amorphous Al₂O₃, by the passivant"], "model": "The clean cell has 285 atoms and is 11.3 × 11.3 Å in the plane. It repeats 13 Å of orthorhombic Hf₀.₅Zr₀.₅O₂ and 11 Å of amorphous Al₂O₃, with no vacuum. The periodic stack has 13 Å of orthorhombic Hf₀.₅Zr₀.₅O₂(100), at its own lattice, and 11 Å of amorphous Al₂O₃, with two abrupt interfaces and no hydrogen. The crystal's longest axis is normal to the interfaces, so it is polarised along them, and not across them. The glass was melted and quenched between the crystal's faces, with springs to keep the crystal whole, on the learned potential NEP89, and then annealed on the learned potential PET-MAD, while a restraint kept the layers from polarising along the normal. This one was chosen from 8 that r²SCAN relaxed, by their energies, gaps, built-in fields and odd coordinations. It was made with Hf, of which Zr then replaced half, in an ordered pattern. r²SCAN aged it by keeping whichever of 322 local disturbances lowered it, and relaxed its atoms and its period. The disorder of so small a cell leaves a built-in field of about 0.3 V/nm in the orthorhombic Hf₀.₅Zr₀.₅O₂, in r²SCAN. It is one model of many possible local structures.", "method": "Plane-wave PAW DFT in our DFT code, with waves that fade out about a cutoff of 510 eV and end at 561, the one k-point (¼, ¼, ¼) and 0.01 eV of Gaussian smearing. The meta-GGA r²SCAN and the screened hybrid HSE06 each relaxed all the atoms, at a fixed lattice. The learned potential PET-MAD, which knows no charge, relaxed 36 starts of the bare defect and 64 with the passivant, and proposed their forms. Rough neutral single points, and then the relaxed states' orbitals, suggested which charges could be stable with the Fermi level between about 0.0 and 5.8 eV on HSE06's scale below. No charge past ±4 was tried, nor past ±2 in a cell that differs from the clean one only by an O atom or an added H. r²SCAN relaxed the likeliest forms, and any that were built by rule, with the charge +2, +1 or 0 when bare and +4, +3, +2, +1, 0, −1 or −2 with the passivant. In each charge that the bare defect or the passivated one held, it also relaxed any new form among the lowest two that another learned potential found from those forms and 32 or more distortions. For the bare and the passivated defect that search had two rounds, whose starts and forms are counted together, repeats included. The second had more and other distortions, and handed up to twice as many forms to r²SCAN. HSE06 relaxed the lowest of them, and further starts. Each charge's lowest state was then solved again with a free spin and a search for lower electronic states. A charge counts only if it stays at the defect, and its periodic images are removed by this study's own solution of Komsa and Pasquarello's model for layered dielectrics. The single points are only of the charges that HSE06 holds. So small a cell can't show a shallow level. A layer's band edges are calculated apart, in the same functional on a k-mesh, and lined up by the potential at its inner atoms. They are the bulk material's, and lack a thin layer's confinement, though a monolayer's are those of the lone sheet. A crystal's have r²SCAN's shift from spin–orbit coupling, which nothing else has, and a glass's lie in the tails of its bands. No energy has vibrations or temperature.", "known_errors": "Against 10 measured activation energies of H₂'s reaction with dangling bonds and of the H's loss, with zero-point terms, HSE06 was 0.35 eV off on average (16% of their size). That missed our marks, but beat predicting no change between like cases. The others' mean misses were: HISS 0.36 eV (17%), r²SCAN 0.39 eV (18%). At the Si and Ge of a channel, its barriers counted from H₂ in the gas were on average 0.33 eV too low (21%), and its energies to free an H atom 0.48 eV too high (18%). Some of the measured barriers count from H₂ dissolved in the oxide, which could move that first error by 0.1 eV (6%) either way. Those are all in Si, SiGe, SiC or SiO₂, and no other material's, passivant's or step's energy was checked. r²SCAN's anharmonic X–H stretches were on average 2.6% from 12 measured ones, some of them on free surfaces. That failed our check, as it did no better between like cases than predicting no change. Against 10 measured levels of dangling bonds at Si and SiC under SiO₂, HSE06 was 0.58 eV off on average (28% of the gap). That failed our check, as it did no better between like cases than predicting no change. On Si its +1/0 levels were on average 0.31 eV too low (28%), and its 0/−1 levels 0.13 eV too high (12%). On SiC those of a C adatom over a second-layer C, which may not be the measured centre, were 2.01 eV too high (62%). Against 46 measured levels of main-group defects in bulk crystals, placed in the middle of such stacks' channels, HSE06 gave a value for 43, and was 0.13 eV off on average (7% of the gap). That missed our marks, but beat predicting no change between like cases. Against 24 measured levels of transition metals placed likewise, HSE06 was 0.18 eV off on average (13% of the gap). That passed our check. Against 9 measured levels in insulators, which are less surely assigned, HSE06 gave a value for 7, and was 0.54 eV off on average (8% of the insulator's calculated gap), mostly too low. That missed our marks, but beat predicting no change between like cases. Against 36 measured valence offsets at insulators, HSE06 was 0.73 eV off on average (36% of their size), mostly too low. That missed our marks, but beat predicting no change between like cases. HSE06's isotropic hyperfine couplings were a median of 22% from 9 measured ones. That missed our marks, but beat predicting no change between like cases. A 4×4 k-mesh moved r²SCAN's formation energies of seven defects by up to 0.03 eV (about 1%) in a stack on Si that is 12 Å wide, and a Si vacancy's by 0.18 eV (about 5%) in one of 11 Å. The search for forms had one round unless the method says two, and it can miss a lower one, above all in a glass. After one round, a harder search put some charge over 0.1 eV lower in r²SCAN in 18 of 70 random defects, by 0.55 eV on average (19% of those formation energies) and up to 1.3. After two, a third round did so in 8 of 50 others, by 0.47 eV on average (23% of those formation energies) and up to 1.0. A state with fewer than two unpaired electrons had our DFT code's light search for lower electronic states, and its standard one lowered none of 180 such states. In 139 defects, VASP's r²SCAN levels on the same structures differed by 0.02 eV on average (0.8% of the first layer's HSE06 gap). In 73 cases drawn at random, a wider search from another seed found a passivated form over 0.1 eV lower in r²SCAN for 21, by up to 3.44 eV (74% of its binding energy). In 69 cases, VASP's r²SCAN binding energy on the same structures differed by 0.03 eV on average (0.5%).", "notes": ["In HSE06 the valence band of amorphous Al₂O₃ reaches into the gap of orthorhombic Hf₀.₅Zr₀.₅O₂, to 0.36 eV, so a level or a Fermi level under that lies in that band.", "Bare: No vacancy was annealed. An ionic glass can close up around an ionised one, so charge +2 may reach lower forms, which would raise its levels. In two bulk cells of amorphous IGZO, anneals gained 0.5 to 0.9 eV, though much of that may have been the glass's own ageing.", "Bare: A level within about 1 eV of an edge of amorphous Al₂O₃ may be that of a carrier which the glass traps by itself, beside the defect.", "With the passivant: In charge −2 the atoms ended in different forms in HSE06 and r²SCAN, so part of their difference is one of structure.", "With the passivant: A level within about 1 eV of an edge of amorphous Al₂O₃ may be that of a carrier which the glass traps by itself, beside the defect."], "conventions": "Edges, levels and orbitals count from each functional's own valence edge of orthorhombic Hf₀.₅Zr₀.₅O₂, where that layer comes nearest to the bare defect. A built-in field makes that edge vary with depth, which moves any energy that changes the charge. A binding energy is what it takes to remove the passivant, and a reaction energy is negative where passivation gives energy off. An energy at an edge or at mid-gap has the Fermi level there in orthorhombic Hf₀.₅Zr₀.₅O₂, and each defect in its lowest held charge. Atoms keep their numbers in the clean stack, added ones follow those, and z runs across the layers. Each near atom is at its periodic image nearest the defect, so a bond may cross the cell's edge. An IAO charge is an atom's charge in our DFT code's intrinsic atomic orbitals.", "band_edges_eV": {"HSE06": {"orthorhombic Hf₀.₅Zr₀.₅O₂": {"valence": 0.0, "conduction": 5.57}, "amorphous Al₂O₃": {"valence": 0.36, "conduction": 5.79}}, "HISS": {"orthorhombic Hf₀.₅Zr₀.₅O₂": {"valence": 0.0, "conduction": 6.44}, "amorphous Al₂O₃": {"valence": 0.36, "conduction": 6.86}}, "TASK": {"orthorhombic Hf₀.₅Zr₀.₅O₂": {"valence": 0.0, "conduction": 5.2}, "amorphous Al₂O₃": {"valence": 0.46, "conduction": 6.58}}, "r²SCAN": {"orthorhombic Hf₀.₅Zr₀.₅O₂": {"valence": 0.0, "conduction": 4.45}, "amorphous Al₂O₃": {"valence": 0.44, "conduction": 4.82}}, "G₀W₀ from HSE06, in the bulk crystal, on HSE06's scale, with no like correction to the defect's levels": {"known_error": "G₀W₀'s edges aren't shown to be better than the hybrids'. It has no vertex terms or vibrations, its gap of Si is 1.41 eV, or 26% over the 1.12 measured at room temperature, and a start from r²SCAN made seven crystals' gaps 6 to 15% narrower.", "orthorhombic Hf₀.₅Zr₀.₅O₂": {"valence": -0.77, "conduction": 5.62}}}, "reaction_energy_at_mid-gap_eV": {"exchanging atoms with N₂ molecules and O₂ molecules": {"HSE06": 8.51, "HISS": 9.19, "r²SCAN": 8.16}}, "effect on the gap of orthorhombic Hf₀.₅Zr₀.₅O₂": {"bare, it has a deep level in the gap; with the passivant, it has a deep level in the gap": ["HSE06", "HISS", "TASK", "r²SCAN"]}, "lowest_held_charges_as_the_Fermi_level_rises_through_that_gap": {"bare": {"HSE06": ["+2", "+1", "0"], "HISS": ["+2", "+1", "0"], "TASK": ["+2", "+1", "0"], "r²SCAN": ["+2", "+1", "0"]}, "passivated": {"HSE06": ["+2", "0", "−1", "−2"], "HISS": ["+2", "0", "−1", "−2"], "TASK": ["+2", "0", "−1"], "r²SCAN": ["+2", "0"]}}, "charge_transition_levels_eV": {"bare": {"+2/+1": {"HSE06": 4.42, "HISS": 5.1, "TASK": 3.94, "r²SCAN": 3.6}, "+1/0": {"HSE06": 4.76, "HISS": 5.52, "TASK": 4.41, "r²SCAN": 4.04}}, "passivated": {"+2/+1, which are never the lowest together in HSE06": {"HSE06": 2.77, "HISS": 3.26, "TASK": 1.88, "r²SCAN": 1.75}, "+2/0": {"HSE06": 2.53, "HISS": 3.13, "TASK": 1.78, "r²SCAN": 1.67}, "+1/0, which are never the lowest together in HSE06": {"HSE06": 2.3, "HISS": 3.0, "TASK": 1.69, "r²SCAN": 1.6}, "0/−1": {"HSE06": 5.42, "HISS": 6.17, "TASK": 5.01, "r²SCAN": 4.6}, "−1/−2": {"HSE06": 5.5, "HISS": 6.28, "TASK": 5.31, "r²SCAN": 4.8}}}, "agreement_of_the_functionals": {"all_give_the_reaction_with_the_elements_one_sign": true}, "bare_at_mid-gap_in_HSE06": [{"charge": "+2", "net_spin_moment_mu_B": 0, "atoms": [{"atom": "Al200", "bonds_angstrom": {"O227": 1.825, "O283": 1.835, "O254": 1.861, "O261": 1.875, "O217": 1.916}, "iao_charge": 1.26, "iao_charge_in_the_clean_stack": 1.26}, {"atom": "Al180", "bonds_angstrom": {"O211": 1.735, "O137": 1.756, "O265": 1.758, "O237": 1.928, "O149": 2.086}, "iao_charge": 1.22, "iao_charge_in_the_clean_stack": 1.2}, {"atom": "Hf47", "bonds_angstrom": {"O120": 1.989, "O137": 2.039, "O130": 2.04, "O274": 2.088, "O261": 2.167, "O110": 2.179}, "iao_charge": 1.58, "iao_charge_in_the_clean_stack": 1.58}], "distances_across_the_defect_angstrom": {"Al180–Hf47": 3.26, "Al200–Hf47": 3.61, "Al200–Al180": 4.44}, "new_bonds_angstrom": {"Al153–O255": 2.19, "Al200–O254": 1.86}, "largest_move_of_a_host_atom_angstrom": {"within 5 Å": 0.71, "beyond": 0.2}, "included_correction_for_periodic_images_eV": 0.19}], "passivated_in_HSE06": [{"charge": "+2", "net_spin_moment_mu_B": 0, "atoms": [{"atom": "N286", "bonds_angstrom": {"Al200": 1.899, "Al172": 1.918, "Hf47": 2.112, "Zr45": 2.154}, "bond_angles_degrees": [91.3, 96.8, 100.4, 110.4, 125.7, 128.3], "iao_charge": -1.02}, {"atom": "N287", "bonds_angstrom": {"O237": 1.506, "Al180": 1.837, "Al179": 1.902}, "bond_angles_degrees": [105.5, 110.9, 130.2], "iao_charge": -0.67}, {"atom": "Al200", "bonds_angstrom": {"O283": 1.815, "O227": 1.854, "O254": 1.886, "N286": 1.899, "O217": 1.961}, "iao_charge": 1.21, "iao_charge_in_the_clean_stack": 1.26}, {"atom": "Al180", "bonds_angstrom": {"O265": 1.751, "O137": 1.755, "O149": 1.757, "N287": 1.837}, "bond_angles_degrees": [94.2, 99.5, 105.1, 113.9, 115.7, 126.2], "iao_charge": 1.2, "iao_charge_in_the_clean_stack": 1.2}, {"atom": "Hf47", "bonds_angstrom": {"O120": 2.022, "O130": 2.062, "O137": 2.087, "O274": 2.106, "N286": 2.112, "O110": 2.256}, "iao_charge": 1.54, "iao_charge_in_the_clean_stack": 1.58}, {"atom": "Zr42", "bonds_angstrom": {"O94": 2.051, "O130": 2.053, "O131": 2.059, "O227": 2.117, "O114": 2.162, "O107": 2.235}, "iao_charge": 1.62, "iao_charge_in_the_clean_stack": 1.64}, {"atom": "O149", "bonds_angstrom": {"Al180": 1.757, "Al161": 1.827, "Al157": 1.991}, "bond_angles_degrees": [87.2, 105.9, 148.4], "iao_charge": -0.9, "iao_charge_in_the_clean_stack": -0.81}, {"atom": "Hf49", "bonds_angstrom": {"O125": 1.984, "O115": 2.01, "O139": 2.079, "O141": 2.168, "O95": 2.26, "O265": 2.265, "O107": 2.488}, "iao_charge": 1.62, "iao_charge_in_the_clean_stack": 1.6}], "distances_across_the_defect_angstrom": {"Al180–Hf47": 3.32, "Al200–Hf47": 3.57, "Al200–Al180": 4.32}, "new_bonds_angstrom": {"Zr45–N286": 2.15, "Hf47–N286": 2.11, "Hf49–O95": 2.26, "O149–Al157": 1.99, "Al153–O255": 2.16, "Al172–N286": 1.92, "Al179–N287": 1.9, "Al180–N287": 1.84, "Al185–O230": 2.03, "Al200–O254": 1.89, "Al200–N286": 1.9, "O237–N287": 1.51}, "broken_bonds_angstrom": {"Zr42–O149": 2.86, "Hf49–O149": 3.51, "Al151–O230": 2.5, "Al180–O237": 2.67}, "largest_move_of_a_host_atom_angstrom": {"within 5 Å": 0.84, "beyond": 0.73}, "included_correction_for_periodic_images_eV": 0.13}, {"charge": "+1", "net_spin_moment_mu_B": 1, "atoms": [{"atom": "N286", "bonds_angstrom": {"Al200": 1.883, "Al172": 1.901, "Hf47": 2.103, "Zr45": 2.234}, "bond_angles_degrees": [91.6, 97.1, 99.9, 110.8, 125.7, 127.9], "iao_charge": -1.05}, {"atom": "N287", "bonds_angstrom": {"Al180": 1.805, "Al179": 1.86, "Al161": 1.952}, "bond_angles_degrees": [95.6, 128.5, 134.9], "iao_charge": -0.74}, {"atom": "Al200", "bonds_angstrom": {"O227": 1.849, "O283": 1.859, "N286": 1.883, "O254": 1.887, "O217": 1.955}, "iao_charge": 1.2, "iao_charge_in_the_clean_stack": 1.26}, {"atom": "Al180", "bonds_angstrom": {"O137": 1.74, "O265": 1.761, "N287": 1.805, "O237": 1.978, "O149": 2.057}, "iao_charge": 1.16, "iao_charge_in_the_clean_stack": 1.2}, {"atom": "Hf47", "bonds_angstrom": {"O120": 2.024, "O130": 2.055, "O137": 2.07, "N286": 2.103, "O274": 2.121, "O110": 2.184}, "iao_charge": 1.51, "iao_charge_in_the_clean_stack": 1.58}], "distances_across_the_defect_angstrom": {"Al180–Hf47": 3.22, "Al200–Hf47": 3.55, "Al200–Al180": 4.37}, "new_bonds_angstrom": {"Zr45–N286": 2.23, "Hf47–N286": 2.1, "Al161–N287": 1.95, "Al172–N286": 1.9, "Al179–N287": 1.86, "Al180–N287": 1.8, "Al200–O254": 1.89, "Al200–N286": 1.88}, "largest_move_of_a_host_atom_angstrom": {"within 5 Å": 0.67, "beyond": 0.16}, "hirshfeld_spins": {"N287": 0.74}, "hyperfine_couplings_MHz": [{"atom": "N287", "isotope": "N-14", "isotropic": 20.2, "principal_values": [-18.6, -17.8, 97.0]}, {"atom": "Al180", "isotope": "Al-27", "isotropic": -39.7, "principal_values": [-42.3, -41.6, -35.3]}, {"atom": "Al161", "isotope": "Al-27", "isotropic": -29.6, "principal_values": [-31.0, -30.6, -27.2]}, {"atom": "Al179", "isotope": "Al-27", "isotropic": -26.4, "principal_values": [-29.0, -27.5, -22.7]}], "localised_orbitals": [{"eV": 0.13, "spin": "down", "filling": 1.0, "share_on_the_near_atoms": 0.5, "largest_shares": {"N286": 0.23, "O274": 0.11, "O254": 0.05}}, {"eV": 0.13, "spin": "up", "filling": 1.0, "share_on_the_near_atoms": 0.58, "largest_shares": {"N286": 0.28, "O274": 0.15, "O254": 0.06, "O250": 0.04}}, {"eV": 0.19, "spin": "down", "filling": 1.0, "share_on_the_near_atoms": 0.43, "largest_shares": {"N287": 0.14, "O238": 0.1, "O277": 0.07, "N286": 0.05}}, {"eV": 3.23, "spin": "down", "filling": 0.0, "share_on_the_near_atoms": 0.92, "largest_shares": {"N287": 0.69}}], "included_correction_for_periodic_images_eV": 0.04}, {"charge": "0", "net_spin_moment_mu_B": 0, "atoms": [{"atom": "N286", "bonds_angstrom": {"Al200": 1.888, "Al172": 1.899, "Hf47": 2.105, "Zr45": 2.21}, "bond_angles_degrees": [92.3, 97.1, 101.2, 111.2, 124.2, 127.3], "iao_charge": -1.05}, {"atom": "N287", "bonds_angstrom": {"Al180": 1.73, "Al179": 1.792, "Al161": 1.865}, "bond_angles_degrees": [104.1, 123.2, 125.3], "iao_charge": -1.14}, {"atom": "Al200", "bonds_angstrom": {"O283": 1.835, "O227": 1.856, "O254": 1.883, "N286": 1.888, "O217": 1.971}, "iao_charge": 1.2, "iao_charge_in_the_clean_stack": 1.26}, {"atom": "Al180", "bonds_angstrom": {"N287": 1.73, "O137": 1.759, "O265": 1.786, "O237": 1.844}, "bond_angles_degrees": [89.5, 92.2, 104.2, 107.9, 118.8, 145.5], "iao_charge": 1.13, "iao_charge_in_the_clean_stack": 1.2}, {"atom": "Hf47", "bonds_angstrom": {"O120": 2.035, "O130": 2.05, "O137": 2.069, "N286": 2.105, "O274": 2.121, "O110": 2.21}, "iao_charge": 1.53, "iao_charge_in_the_clean_stack": 1.58}, {"atom": "O149", "bonds_angstrom": {"Hf49": 2.018, "Zr42": 2.105, "Al161": 2.176}, "bond_angles_degrees": [93.5, 112.5, 146.3], "iao_charge": -0.77, "iao_charge_in_the_clean_stack": -0.81}], "distances_across_the_defect_angstrom": {"Al180–Hf47": 3.31, "Al200–Hf47": 3.53, "Al200–Al180": 4.54}, "new_bonds_angstrom": {"Zr45–N286": 2.21, "Hf47–N286": 2.11, "Al161–N287": 1.86, "Al172–N286": 1.9, "Al179–N287": 1.79, "Al180–N287": 1.73, "Al200–O254": 1.88, "Al200–N286": 1.89}, "broken_bonds_angstrom": {"O149–Al180": 2.72}, "largest_move_of_a_host_atom_angstrom": {"within 5 Å": 0.68, "beyond": 0.15}, "localised_orbitals": [{"eV": 0.4, "spin": "both", "filling": 1.0, "share_on_the_near_atoms": 0.56, "largest_shares": {"N286": 0.24, "O274": 0.14, "O254": 0.05, "O208": 0.05}}, {"eV": 0.61, "spin": "both", "filling": 1.0, "share_on_the_near_atoms": 0.79, "largest_shares": {"N287": 0.48, "O238": 0.11}}, {"eV": 1.66, "spin": "both", "filling": 1.0, "share_on_the_near_atoms": 0.91, "largest_shares": {"N287": 0.68}}], "included_correction_for_periodic_images_eV": -0.01, "near_atoms_angstrom": {"N286": [1.9, -0.16, -0.96], "Al180": [-2.06, -0.87, -0.06], "N287": [-1.85, 0.26, 1.23], "Al200": [1.8, 1.53, -0.12], "Hf47": [0.42, -0.93, -2.24], "O283": [0.55, 2.16, 1.07], "O137": [-1.51, -1.36, -1.66], "Al192": [0.21, -2.75, 0.66], "Al172": [2.61, -0.98, 0.6], "O274": [0.76, -2.63, -1.01], "O237": [-1.58, -2.49, 0.68], "O149": [-2.3, 1.63, -1.11], "O227": [0.99, 2.53, -1.46], "Al179": [-1.24, -0.2, 2.85], "O217": [2.76, 0.67, 1.37], "O130": [-0.6, 0.61, -3.12], "Al161": [-3.14, 1.57, 0.9], "Zr42": [-0.93, 2.58, -2.41], "O265": [-3.71, -0.67, -0.7], "O254": [3.48, 2.04, -0.79], "O271": [-2.33, 3.0, 1.68], "O110": [1.86, -0.24, -3.77], "Zr45": [3.5, 0.35, -2.4], "O120": [0.66, -2.45, -3.58], "O247": [-2.05, 1.03, 3.84], "Hf49": [-4.06, 1.25, -2.0]}}, {"charge": "−1", "net_spin_moment_mu_B": 1, "atoms": [{"atom": "N286", "bonds_angstrom": {"Al172": 1.876, "Al200": 1.888, "Hf47": 2.132, "Zr45": 2.135}, "bond_angles_degrees": [92.5, 99.5, 103.8, 115.3, 117.8, 125.3], "iao_charge": -1.04}, {"atom": "N287", "bonds_angstrom": {"Al180": 1.762, "Al179": 1.777, "Al161": 1.821}, "bond_angles_degrees": [107.9, 125.5, 126.5], "iao_charge": -1.16}, {"atom": "Al200", "bonds_angstrom": {"O283": 1.849, "O227": 1.855, "N286": 1.888, "O254": 1.899, "O217": 1.977}, "iao_charge": 1.19, "iao_charge_in_the_clean_stack": 1.26}, {"atom": "Al180", "bonds_angstrom": {"N287": 1.762, "O137": 1.822, "O265": 1.875, "O237": 1.911}, "bond_angles_degrees": [85.2, 87.6, 96.8, 98.3, 111.7, 172.9], "iao_charge": 0.97, "iao_charge_in_the_clean_stack": 1.2}, {"atom": "Hf47", "bonds_angstrom": {"O130": 2.068, "O274": 2.112, "O120": 2.118, "O137": 2.12, "N286": 2.132, "O110": 2.283}, "iao_charge": 1.38, "iao_charge_in_the_clean_stack": 1.58}, {"atom": "O149", "bonds_angstrom": {"Hf49": 2.023, "Zr42": 2.088, "Al161": 2.269}, "bond_angles_degrees": [91.8, 112.3, 145.6], "iao_charge": -0.76, "iao_charge_in_the_clean_stack": -0.81}], "distances_across_the_defect_angstrom": {"Al180–Hf47": 3.01, "Al200–Hf47": 3.44, "Al200–Al180": 4.32}, "new_bonds_angstrom": {"Zr45–N286": 2.14, "Hf47–N286": 2.13, "Al161–N287": 1.82, "Al172–N286": 1.88, "Al179–N287": 1.78, "Al180–N287": 1.76, "Al200–O254": 1.9, "Al200–N286": 1.89}, "broken_bonds_angstrom": {"O149–Al180": 2.54}, "largest_move_of_a_host_atom_angstrom": {"within 5 Å": 0.67, "beyond": 0.14}, "hirshfeld_spins": {"Hf47": 0.33, "Al180": 0.2, "O137": 0.06, "N287": 0.05}, "hyperfine_couplings_MHz": [{"atom": "Hf47", "isotope": "Hf-177", "isotropic": 181.2, "principal_values": [164.9, 171.7, 206.9]}, {"atom": "Al180", "isotope": "Al-27", "isotropic": 104.3, "principal_values": [89.4, 90.4, 133.2]}, {"atom": "O137", "isotope": "O-17", "isotropic": -38.3, "principal_values": [-54.7, -30.3, -30.0]}, {"atom": "N287", "isotope": "N-14", "isotropic": 13.0, "principal_values": [10.1, 10.3, 18.6]}], "localised_orbitals": [{"eV": 1.07, "spin": "down", "filling": 1.0, "share_on_the_near_atoms": 0.89, "largest_shares": {"N287": 0.52, "Al180": 0.09, "O237": 0.08}}, {"eV": 2.08, "spin": "up", "filling": 1.0, "share_on_the_near_atoms": 0.9, "largest_shares": {"N287": 0.67}}, {"eV": 2.21, "spin": "down", "filling": 1.0, "share_on_the_near_atoms": 0.91, "largest_shares": {"N287": 0.69}}, {"eV": 4.4, "spin": "up", "filling": 1.0, "share_on_the_near_atoms": 0.86, "largest_shares": {"Hf47": 0.26, "Al180": 0.21, "N287": 0.08, "O137": 0.08}}], "included_correction_for_periodic_images_eV": 0.09}, {"charge": "−2", "net_spin_moment_mu_B": 0, "atoms": [{"atom": "N286", "bonds_angstrom": {"Al172": 1.872, "Al200": 1.913, "Zr45": 2.087, "Hf47": 2.15}, "bond_angles_degrees": [87.7, 96.6, 104.7, 117.4, 120.5, 127.1], "iao_charge": -1.01}, {"atom": "N287", "bonds_angstrom": {"Al179": 1.781, "Al180": 1.791, "Al161": 1.796}, "bond_angles_degrees": [106.2, 124.4, 127.9], "iao_charge": -1.17}, {"atom": "Al200", "bonds_angstrom": {"O283": 1.817, "O227": 1.843, "N286": 1.913}, "bond_angles_degrees": [92.5, 103.5, 152.3], "iao_charge": 0.84, "iao_charge_in_the_clean_stack": 1.26}, {"atom": "Al180", "bonds_angstrom": {"N287": 1.791, "O137": 1.844, "O265": 1.93, "O149": 2.014, "O237": 2.221}, "iao_charge": 0.91, "iao_charge_in_the_clean_stack": 1.2}, {"atom": "Hf47", "bonds_angstrom": {"O137": 2.094, "O274": 2.097, "O130": 2.112, "O120": 2.129, "N286": 2.15, "O110": 2.245}, "iao_charge": 1.37, "iao_charge_in_the_clean_stack": 1.58}, {"atom": "O149", "bonds_angstrom": {"Al180": 2.014, "Hf49": 2.02, "Zr42": 2.083}, "bond_angles_degrees": [106.0, 113.9, 127.2], "iao_charge": -0.77, "iao_charge_in_the_clean_stack": -0.81}, {"atom": "Al161", "bonds_angstrom": {"O238": 1.782, "N287": 1.796, "O141": 1.807, "O271": 1.829}, "bond_angles_degrees": [84.6, 103.3, 104.9, 106.8, 110.5, 135.0], "iao_charge": 1.24, "iao_charge_in_the_clean_stack": 1.31}, {"atom": "O217", "bonds_angstrom": {"Al197": 1.72, "Al172": 1.774}, "bond_angles_degrees": [141.4], "iao_charge": -0.92, "iao_charge_in_the_clean_stack": -0.89}], "distances_across_the_defect_angstrom": {"Al200–Hf47": 2.82, "Al180–Hf47": 2.96, "Al200–Al180": 3.06}, "new_bonds_angstrom": {"Zr45–N286": 2.09, "Hf47–N286": 2.15, "Al161–N287": 1.8, "Al172–N286": 1.87, "Al179–N287": 1.78, "Al180–N287": 1.79, "Al200–N286": 1.91}, "broken_bonds_angstrom": {"O149–Al161": 2.61, "Al200–O217": 2.53}, "largest_move_of_a_host_atom_angstrom": {"within 5 Å": 0.41, "beyond": 0.1}, "localised_orbitals": [{"eV": 1.13, "spin": "both", "filling": 1.0, "share_on_the_near_atoms": 0.86, "largest_shares": {"N286": 0.36, "N287": 0.11, "O274": 0.09, "O254": 0.07}}, {"eV": 1.2, "spin": "both", "filling": 1.0, "share_on_the_near_atoms": 0.89, "largest_shares": {"N287": 0.38, "N286": 0.11, "O237": 0.08, "Al180": 0.07}}, {"eV": 2.38, "spin": "both", "filling": 1.0, "share_on_the_near_atoms": 0.9, "largest_shares": {"N287": 0.65}}, {"eV": 3.84, "spin": "both", "filling": 1.0, "share_on_the_near_atoms": 0.86, "largest_shares": {"Al200": 0.24, "Al180": 0.14, "Hf47": 0.13, "N287": 0.1}}], "included_correction_for_periodic_images_eV": 0.29}], "higher_forms_with_the_passivant": {"charge +2": {"HSE06": [{"eV_higher": 0.12, "net_spin_moment_mu_B": 0, "new_bonds_angstrom": {"Zr45–N286": 2.22, "Hf47–N286": 2.1, "O149–N287": 1.47, "Al157–N287": 2.09, "Al161–N287": 1.9, "Al172–N286": 1.89, "Al179–O214": 1.8, "Al180–N287": 1.88, "Al185–O230": 1.94, "Al190–O263": 2.12, "Al200–O254": 1.89, "Al200–N286": 1.9}, "broken_bonds_angstrom": {"O149–Al161": 2.57, "Al151–O230": 2.7, "Al152–O285": 2.44, "Al204–O214": 2.94}}], "r²SCAN": [{"eV_higher": 0.18, "net_spin_moment_mu_B": 0, "new_bonds_angstrom": {"Zr45–N286": 2.22, "Hf47–N286": 2.1, "O149–N287": 1.5, "Al157–N287": 2.08, "Al161–N287": 1.9, "Al172–N286": 1.89, "Al179–O214": 1.81, "Al180–N287": 1.88, "Al185–O230": 1.96, "Al190–O263": 2.09, "Al200–O254": 1.89, "Al200–N286": 1.9}, "broken_bonds_angstrom": {"O149–Al161": 2.57, "Al151–O230": 2.64, "Al204–O214": 2.89}}, {"eV_higher": 0.22, "net_spin_moment_mu_B": 0, "new_bonds_angstrom": {"Zr45–N286": 2.16, "Hf47–N286": 2.12, "Hf49–O95": 2.3, "O149–Al157": 2.0, "Al161–O265": 2.02, "Al172–N286": 1.93, "Al179–N287": 1.89, "Al180–N287": 1.81, "Al200–O254": 1.89, "Al200–N286": 1.9, "O237–N287": 1.55}, "broken_bonds_angstrom": {"Zr43–O265": 3.22, "Hf49–O149": 3.44, "Al180–O237": 2.49}}, {"eV_higher": 0.58, "net_spin_moment_mu_B": 0, "new_bonds_angstrom": {"Zr45–N286": 2.2, "Hf47–N286": 2.11, "Hf50–O223": 2.59, "Al161–O265": 1.93, "Al172–O274": 1.89, "Al172–N286": 1.87, "Al179–N287": 1.88, "Al180–N287": 1.83, "Al192–O231": 2.11, "Al195–O217": 1.83, "Al200–O254": 1.92, "Al200–N286": 1.85, "O283–N287": 1.53}, "broken_bonds_angstrom": {"Zr43–O265": 3.31, "Al172–O217": 3.33}}, {"eV_higher": 1.11, "net_spin_moment_mu_B": 0, "new_bonds_angstrom": {"Zr41–O264": 2.45, "Zr45–N286": 2.63, "Hf47–N286": 2.23, "Al161–O265": 1.95, "Al172–N286": 1.97, "Al179–N287": 1.88, "Al180–N287": 1.83, "Al192–O231": 2.05, "Al192–N287": 2.08, "Al200–N286": 2.04, "Al200–N287": 1.94, "O274–N286": 1.55}, "broken_bonds_angstrom": {"Zr41–O274": 3.3, "Zr43–O265": 3.45, "Hf49–O265": 2.84, "O149–Al180": 2.7}}, {"eV_higher": 1.19, "net_spin_moment_mu_B": 2, "new_bonds_angstrom": {"Zr45–N286": 2.25, "Hf47–N286": 2.1, "Al172–N286": 1.91, "Al179–N287": 1.87, "Al180–N287": 1.86, "Al200–O254": 1.87, "Al200–N286": 1.88}}, {"eV_higher": 2.04, "net_spin_moment_mu_B": 0, "new_bonds_angstrom": {"Zr45–N286": 2.24, "Hf47–N286": 2.1, "Al161–N287": 1.94, "Al172–N286": 1.9, "Al179–N287": 1.87, "Al180–N287": 1.8, "Al200–O254": 1.88, "Al200–N286": 1.88}}]}, "charge +1": {"r²SCAN": [{"eV_higher": 0.21, "net_spin_moment_mu_B": 1, "new_bonds_angstrom": {"Zr45–N286": 2.21, "Hf47–N286": 2.12, "Hf50–O100": 2.56, "Al161–O262": 1.83, "Al172–N286": 1.92, "Al179–N287": 1.85, "Al180–N287": 1.81, "Al192–N287": 2.19, "Al200–O254": 1.88, "Al200–N286": 1.88}, "broken_bonds_angstrom": {"Hf50–O140": 3.27, "O149–Al161": 2.71}}, {"eV_higher": 0.39, "net_spin_moment_mu_B": 1, "new_bonds_angstrom": {"Zr45–N286": 2.22, "Hf47–N286": 2.09, "Al161–N287": 1.99, "Al172–O274": 1.92, "Al172–N286": 1.85, "Al179–N287": 1.88, "Al180–N287": 1.79, "Al195–O217": 1.95, "Al200–O254": 1.93, "Al200–N286": 1.88}, "broken_bonds_angstrom": {"O149–Al180": 2.65, "Al172–O217": 2.99}}, {"eV_higher": 0.95, "net_spin_moment_mu_B": 1, "new_bonds_angstrom": {"Zr45–N286": 2.3, "Hf47–N286": 2.21, "Al161–O265": 1.93, "Al172–N286": 1.94, "Al179–N287": 1.91, "Al180–N287": 1.83, "Al192–O231": 2.28, "Al192–N287": 2.14, "Al200–N286": 2.0, "Al200–N287": 1.96}, "broken_bonds_angstrom": {"Zr43–O265": 3.45, "Hf49–O265": 2.89, "O149–Al180": 2.69}}]}, "charge 0": {"r²SCAN": [{"eV_higher": 0.46, "net_spin_moment_mu_B": 0, "new_bonds_angstrom": {"Zr45–N286": 2.2, "Hf47–N286": 2.1, "Al161–N287": 1.88, "Al172–O274": 1.92, "Al172–N286": 1.85, "Al179–N287": 1.8, "Al180–N287": 1.72, "Al195–O217": 1.99, "Al200–O254": 1.92, "Al200–N286": 1.89}, "broken_bonds_angstrom": {"O149–Al180": 2.82, "Al172–O217": 2.92}}, {"eV_higher": 0.49, "net_spin_moment_mu_B": 0, "new_bonds_angstrom": {"Zr45–N286": 2.15, "Hf47–N286": 2.12, "Al161–O265": 1.91, "Al172–N286": 1.9, "Al179–N287": 1.93, "Al180–N287": 1.83, "Al192–N287": 2.18, "Al200–N286": 1.93, "Al200–N287": 2.01}, "broken_bonds_angstrom": {"Zr43–O265": 3.46, "Hf49–O265": 2.92, "O149–Al180": 2.62}}, {"eV_higher": 0.98, "net_spin_moment_mu_B": 0, "new_bonds_angstrom": {"Zr45–N286": 2.23, "Hf47–N286": 2.1, "Al153–O255": 2.1, "Al161–O247": 1.79, "Al161–N287": 1.74, "Al172–N286": 1.9, "Al179–N287": 1.79, "Al180–N287": 1.73, "Al200–O254": 1.87, "Al200–N286": 1.89}, "broken_bonds_angstrom": {"O141–Al161": 3.75, "O149–Al161": 3.39, "Al180–O237": 2.73, "Al189–O247": 2.98}}]}, "charge −2": {"HSE06": [{"eV_higher": 0.04, "net_spin_moment_mu_B": 0, "new_bonds_angstrom": {"Zr45–N286": 2.1, "Hf47–N286": 2.13, "Al161–N287": 1.82, "Al172–N286": 1.87, "Al179–N287": 1.78, "Al180–N287": 1.8, "Al200–O254": 1.92, "Al200–N286": 1.89}, "broken_bonds_angstrom": {"O149–Al180": 2.67}}]}}, "charges_tried_and_not_held_with_the_passivant": {"HSE06": {"+3": "the charge or a change of bonds went elsewhere in the stack"}}, "run_times": ["r²SCAN relaxation in our DFT code, 14 runs (284 to 285 atoms): 143 to 477 s each on 16 vCPUs (AMD EPYC).", "search of the defect's forms with the learned potential PET-MAD, 4 runs (284 atoms): 206 to 577 s each on 16 vCPUs (AMD EPYC).", "r²SCAN single point with a search for lower states in our DFT code, 4 runs (284 to 285 atoms): 300 to 779 s each on 16 vCPUs (AMD EPYC).", "r²SCAN rough single points on the proposed forms in our DFT code, 7 runs (284 atoms): 160 to 386 s each on 16 vCPUs (AMD EPYC, AMD EPYC 9755, Intel Xeon Platinum 8375C).", "relaxations with a learned potential, and not DFT, 16 runs (284 atoms): 7 to 23 s each on one shared H100.", "HSE06 relaxation in our DFT code, 5 runs (284 to 285 atoms): 685 to 1,629 s each on 16 vCPUs (AMD EPYC, AMD EPYC 9755, Intel Xeon 6975P-C).", "HSE06 single point with a search for lower states in our DFT code (285 atoms): 51 s on one H200.", "HSE06 relaxation in our DFT code (284 atoms): 1,491 s on 32 vCPUs (Intel Xeon).", "HSE06 single point with a search for lower states in our DFT code, 8 runs (284 atoms): 50 to 72 s each on one H100.", "HISS single point with a search for lower states in our DFT code, 3 runs (284 atoms): 1,507 to 3,506 s each on 32 vCPUs (AMD EPYC, Intel Xeon).", "HISS single point with a search for lower states in our DFT code (285 atoms): 72 s on one H200.", "TASK single point with a search for lower states in our DFT code, 4 runs (284 to 285 atoms): 287 to 2,453 s each on 16 vCPUs (AMD EPYC, Intel Xeon).", "r²SCAN relaxation in our DFT code, 49 runs (284 to 285 atoms): 13 to 36 s each on one H100.", "r²SCAN single point with a search for lower states in our DFT code, 5 runs (284 atoms): 16 to 28 s each on one H100.", "HSE06 relaxation in our DFT code, 7 runs (284 atoms): 21 to 104 s each on one H100.", "HISS single point with a search for lower states in our DFT code, 5 runs (284 atoms): 65 to 75 s each on one H100.", "TASK single point with a search for lower states in our DFT code, 5 runs (284 atoms): 17 to 27 s each on one H100."]}